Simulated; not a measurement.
{"formula": "(NH4)2NaVF6", "space_group": "C2/m", "property": "effective masses", "method": {"name": "r²SCAN+U without spin–orbit coupling or phonons, as the bare bands' conductivity masses, averaged over each edge's carriers at 300 K", "program": "The DFT code and BoltzTraP2 26.3.1"}, "notes": ["A carrier's mass is the harmonic mean over directions.", "The distance to the next band is the least at one k-point, among the states within 0.1 eV of the edge.", "A density-of-states mass is that of one band with both spins which would hold as many carriers.", "The moments are held in their order, which a real crystal may have lost at 300 K. Another order, even of nearly the same energy, can halve or double a heavy mass.", "Values are capped at 50 mₑ. A heavier mass is only rough, and the interpolation's noise can make it far too light.", "These masses can depend strongly on the U, and with the same U two codes differed by a quarter in one of our tests. Real carriers in such a crystal may hop as small polarons, which are left out.", "Coordinates of k are in the reciprocal axes of the conventional cell.", "The remaining notes are on the crystal's structure and ground state.", "In our tests on five chlorides and bromides, the gap in r²SCAN with a U was up to 1.5 eV too narrow. We have tested no fluoride, whose gap may be several eV too narrow.", "r²SCAN+U can choose the wrong magnetic order, or give one to a crystal that really has none.", "With a U, an order of the d orbitals can distort a crystal far more than it really does."], "caution": "Some of these results are doubtful; see the notes after them.", "values": {"electron_mass_mₑ": 21, "electron_masses_by_direction_mₑ": {"along b": 12, "along c": 18, "normal to the bc plane": "over 50"}, "electron_density_of_states_mass_mₑ": 11, "effective_density_of_conduction_states_at_300_K_per_cm3": 9.1e+20, "conduction_bottom_at": "zone-boundary point k = (1, 0, 0)", "distance_to_the_next_conduction_band_of_its_spin_eV": 1.81, "distance_to_the_conduction_bottom_of_the_other_spin_eV": 1.25, "hole_mass_mₑ": 31, "hole_masses_by_direction_mₑ": {"at 2° from the normal to the bc plane": 19, "at 2° from c": 42, "along b": 49}, "hole_density_of_states_mass_mₑ": 14, "effective_density_of_valence_states_at_300_K_per_cm3": 1.3e+21, "valence_top_at": "zone-boundary point k = (1, 0, 0)", "distance_to_the_next_valence_band_of_its_spin_eV": 0.02, "distance_to_the_valence_top_of_the_other_spin_eV": "over 3"}, "structure": {"cell": {"a": 10.237, "b": 5.921, "c": 5.857, "beta": 123.2}, "sites": [["Na", "2a", 0, 0, 0], ["V", "2d", 0, 0.5, 0.5], ["N", "4i", 0.2529, 0, 0.7578], ["H", "4i", 0.1414, 0, 0.5912], ["H", "4i", 0.2541, 0, 0.9358], ["H", "8j", 0.191, 0.3604, 0.2495], ["F", "4i", 0.2665, 0, 0.2396], ["F", "8j", 0.0162, 0.268, 0.2862]], "relaxed_in": "r²SCAN+U (U = 1 eV on V)", "starting_structure": "a calculated one from the Materials Project"}, "ground_state": {"method": "r²SCAN+U", "program": "dft", "energy_above_hull_meV_per_atom": 0, "magnetic_order": "ferromagnetic", "kind_of_order_is_decided_in_this_method": false}, "notes_on_the_results": {"notes": ["Electrons, whose edge lies at the zone-boundary point k = (1, 0, 0): 12.1 mₑ along b, 17.5 along c and 390 normal to the bc plane, with a harmonic mean of 21.0. Their density-of-states mass, that of one band with both spins which would hold as many carriers as all their valleys do, is 10.9 mₑ. At the edge's own wavevector, the next band of its spin lies 2.13 eV higher. Among the states within 0.1 eV of the edge, that vertical distance falls to about 1.81 eV. The other spin's edge lies about 1.25 eV higher.", "Holes, whose edge lies at the zone-boundary point k = (1, 0, 0): 18.8 mₑ at 2° from the normal to the bc plane, 41.8 at 2° from c and 49.1 along b, with a harmonic mean of 30.8. Their density-of-states mass, that of one band with both spins which would hold as many carriers as all their valleys do, is 14.2 mₑ. At the edge's own wavevector, the next band of its spin lies 0.05 eV lower. Among the states within 0.1 eV of the edge, that vertical distance falls to about 0.02 eV. The other spin's edge lies about 3.38 eV lower.", "The gap of these bands, 1.78 eV, is well under HSE06's, 3.61, but HSE06 can overstate the gaps of such compounds, so either may be the nearer.", "The remaining notes are on the crystal's structure and ground state.", "The crystal's relaxation moved far from the starting structure.", "The crystal's relaxation began in space group Fm-3m with 18 atoms in the primitive cell, and didn't keep that symmetry.", "The magnetic order is undecided, since the lowest states are too close to rank with confidence.", "The gap depends on the order: in r²SCAN+U and on the same k-points, another state, with opposed spins and no net moment, has a gap that is 0.06 eV wider."], "on_the_method": {"known_error": "We have no test on magnets or on bands as narrow as its electrons' and holes', whose masses depend strongly on the functional and the U, and whose real carriers often hop as small polarons."}}, "run_times": {"this_property": ["r²SCAN+U single point with band energies, 4 runs (18 atoms, 300 k-points, spin-polarised): from 15 s (bands at 100 k-points) to 41 s (bands at 320 k-points) on 16 vCPUs (Intel Xeon), summing to 1.8 min.", "BoltzTraP2, band interpolation and Boltzmann transport (18 atoms, 3 bands, 131 irreducible k-points): 7 s on 4 vCPUs (Intel Xeon).", "Together these used 29 vCPU-minutes."]}}